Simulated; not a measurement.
{"series": "Monolayers of SnS's type, with X and S above, Sn and Se below", "what_changes": "the element X", "about": "These values are gathered from the members' own records, and the series may have further members that aren't given here. A pair of members is compared in the methods that have both. The methods disagree on it if two put it in opposite orders, each by more than any stated margin, and it's otherwise too close to tell if one is within that margin. Signs are counted likewise. A percentage is null where the mean size is within the margin. Agreement between methods doesn't show that they're right.", "quantities": [{"quantity": "the size of the polarisation along x, in pC/m", "methods_and_checks": ["Plane-wave PAW DFT in VASP, for free-standing layers with static nuclei, each in its method's own structure. Any values in HSE06 or the RPA are instead single points on the r²SCAN+rVV10 structures. Each layer's type of structure is assumed, and it may never have been made in that form. The layer has two puckered planes, in a rectangular cell of 4 atoms. Its polar shift is the metals' along x (armchair), against the chalcogens that they face across the layer. The barrier is the top of the path over the polar form, with that form's lattice held. A free lattice could instead turn its polar axis by way of the form with the shift along the diagonal, which lies far lower. Polarisations, energies and gaps weren't checked against measurements. r²SCAN+rVV10's polar displacements are 21% off those measured in bulk crystals."], "members": [{"member": "SnGeSSe (Ge and S above, Sn and Se below)", "r²SCAN+rVV10": 452.0, "r²SCAN": 475.0, "PBEsol": 321.0, "LDA": 318.0, "HSE06": 450.0}, {"member": "SnSiSSe (Si and S above, Sn and Se below)", "note": "In r²SCAN+rVV10, r²SCAN, PBEsol and LDA another form lies lower. Its own record lists a doubt.", "r²SCAN+rVV10": 530.0, "r²SCAN": 540.0, "PBEsol": 477.0, "LDA": 459.0, "HSE06": 529.0}, {"member": "Sn₂SSe (Sn and S above, Sn and Se below)", "note": "In PBEsol and LDA its energies are single points with 20×20 k-points, which is finer than in most cases.", "r²SCAN+rVV10": 333.0, "r²SCAN": 373.0, "PBEsol": 177.0, "LDA": 172.0, "HSE06": 331.0}], "agreement": {"margin": 2.0, "all methods": {"on_each_member's_sign": {"agree": 3, "disagree": 0}, "on_each_pair's_order": {"agree": 3, "disagree": 0}}, "r²SCAN against r²SCAN+rVV10": {"on_each_member's_sign": {"agree": 3, "disagree": 0}, "on_each_pair's_order": {"agree": 3, "disagree": 0}, "mean_difference": 24.3, "mean_absolute_difference_as_percent_of_the_mean_size": 5.6, "mean_absolute_difference_in_changes_between_members_as_percent_of_their_mean_size": 15.2}, "PBEsol against r²SCAN+rVV10": {"on_each_member's_sign": {"agree": 3, "disagree": 0}, "on_each_pair's_order": {"agree": 3, "disagree": 0}, "mean_difference": -113.0, "mean_absolute_difference_as_percent_of_the_mean_size": 25.9, "mean_absolute_difference_in_changes_between_members_as_percent_of_their_mean_size": 52.3}, "LDA against r²SCAN+rVV10": {"on_each_member's_sign": {"agree": 3, "disagree": 0}, "on_each_pair's_order": {"agree": 3, "disagree": 0}, "mean_difference": -122.0, "mean_absolute_difference_as_percent_of_the_mean_size": 27.8, "mean_absolute_difference_in_changes_between_members_as_percent_of_their_mean_size": 45.7}, "HSE06 against r²SCAN+rVV10": {"on_each_member's_sign": {"agree": 3, "disagree": 0}, "on_each_pair's_order": {"agree": 3, "disagree": 0}, "mean_difference": -1.67, "mean_absolute_difference_as_percent_of_the_mean_size": 0.4, "mean_absolute_difference_in_changes_between_members_as_percent_of_their_mean_size": 0.5}}}, {"quantity": "the barrier to uniform reversal with the lattice held, in meV per cell", "methods_and_checks": ["Plane-wave PAW DFT in VASP, for free-standing layers with static nuclei, each in its method's own structure. Any values in HSE06 or the RPA are instead single points on the r²SCAN+rVV10 structures. Each layer's type of structure is assumed, and it may never have been made in that form. The layer has two puckered planes, in a rectangular cell of 4 atoms. Its polar shift is the metals' along x (armchair), against the chalcogens that they face across the layer. The barrier is the top of the path over the polar form, with that form's lattice held. A free lattice could instead turn its polar axis by way of the form with the shift along the diagonal, which lies far lower. Polarisations, energies and gaps weren't checked against measurements. r²SCAN+rVV10's polar displacements are 21% off those measured in bulk crystals."], "members": [{"member": "SnGeSSe (Ge and S above, Sn and Se below)", "r²SCAN+rVV10": 514.83, "r²SCAN": 633.67, "PBEsol": 145.08, "LDA": 128.58, "HSE06": 507.41}, {"member": "SnSiSSe (Si and S above, Sn and Se below)", "note": "In r²SCAN+rVV10, r²SCAN, PBEsol and LDA another form lies lower. Its own record lists a doubt.", "r²SCAN+rVV10": 911.43, "r²SCAN": 1001.85, "PBEsol": 543.18, "LDA": 459.53, "HSE06": 940.33}, {"member": "Sn₂SSe (Sn and S above, Sn and Se below)", "note": "In PBEsol and LDA its energies are single points with 20×20 k-points, which is finer than in most cases.", "r²SCAN+rVV10": 117.92, "r²SCAN": 193.12, "PBEsol": 8.27, "LDA": 6.62, "HSE06": 111.83}], "agreement": {"margin": 0.5, "all methods": {"on_each_member's_sign": {"agree": 3, "disagree": 0}, "on_each_pair's_order": {"agree": 3, "disagree": 0}}, "r²SCAN against r²SCAN+rVV10": {"on_each_member's_sign": {"agree": 3, "disagree": 0}, "on_each_pair's_order": {"agree": 3, "disagree": 0}, "mean_difference": 94.8, "mean_absolute_difference_as_percent_of_the_mean_size": 18.4, "mean_absolute_difference_in_changes_between_members_as_percent_of_their_mean_size": 5.5}, "PBEsol against r²SCAN+rVV10": {"on_each_member's_sign": {"agree": 3, "disagree": 0}, "on_each_pair's_order": {"agree": 3, "disagree": 0}, "mean_difference": -283.0, "mean_absolute_difference_as_percent_of_the_mean_size": 54.9, "mean_absolute_difference_in_changes_between_members_as_percent_of_their_mean_size": 32.8}, "LDA against r²SCAN+rVV10": {"on_each_member's_sign": {"agree": 3, "disagree": 0}, "on_each_pair's_order": {"agree": 3, "disagree": 0}, "mean_difference": -316.0, "mean_absolute_difference_as_percent_of_the_mean_size": 61.5, "mean_absolute_difference_in_changes_between_members_as_percent_of_their_mean_size": 42.9}, "HSE06 against r²SCAN+rVV10": {"on_each_member's_sign": {"agree": 3, "disagree": 0}, "on_each_pair's_order": {"agree": 3, "disagree": 0}, "mean_difference": 5.13, "mean_absolute_difference_as_percent_of_the_mean_size": 2.7, "mean_absolute_difference_in_changes_between_members_as_percent_of_their_mean_size": 4.6}}}, {"quantity": "the energy with no polar shift over the polar form's, on that form's lattice, in meV per cell", "methods_and_checks": ["Plane-wave PAW DFT in VASP, for free-standing layers with static nuclei, each in its method's own structure. Any values in HSE06 or the RPA are instead single points on the r²SCAN+rVV10 structures. Each layer's type of structure is assumed, and it may never have been made in that form. The layer has two puckered planes, in a rectangular cell of 4 atoms. Its polar shift is the metals' along x (armchair), against the chalcogens that they face across the layer. The barrier is the top of the path over the polar form, with that form's lattice held. A free lattice could instead turn its polar axis by way of the form with the shift along the diagonal, which lies far lower. Polarisations, energies and gaps weren't checked against measurements. r²SCAN+rVV10's polar displacements are 21% off those measured in bulk crystals."], "members": [{"member": "SnGeSSe (Ge and S above, Sn and Se below)", "r²SCAN+rVV10": 603.44, "r²SCAN": 758.5, "PBEsol": 199.9, "LDA": 178.46, "HSE06": 586.55}, {"member": "SnSiSSe (Si and S above, Sn and Se below)", "note": "In r²SCAN+rVV10, r²SCAN, PBEsol and LDA another form lies lower. Its own record lists a doubt.", "r²SCAN+rVV10": 1104.74, "r²SCAN": 1250.43, "PBEsol": 645.6, "LDA": 532.84, "HSE06": 1131.37}, {"member": "Sn₂SSe (Sn and S above, Sn and Se below)", "note": "In PBEsol and LDA its energies are single points with 20×20 k-points, which is finer than in most cases.", "r²SCAN+rVV10": 139.88, "r²SCAN": 234.69, "PBEsol": 13.9, "LDA": 11.03, "HSE06": 130.19}], "agreement": {"margin": 0.5, "all methods": {"on_each_member's_sign": {"agree": 3, "disagree": 0}, "on_each_pair's_order": {"agree": 3, "disagree": 0}}, "r²SCAN against r²SCAN+rVV10": {"on_each_member's_sign": {"agree": 3, "disagree": 0}, "on_each_pair's_order": {"agree": 3, "disagree": 0}, "mean_difference": 132.0, "mean_absolute_difference_as_percent_of_the_mean_size": 21.4, "mean_absolute_difference_in_changes_between_members_as_percent_of_their_mean_size": 6.2}, "PBEsol against r²SCAN+rVV10": {"on_each_member's_sign": {"agree": 3, "disagree": 0}, "on_each_pair's_order": {"agree": 3, "disagree": 0}, "mean_difference": -330.0, "mean_absolute_difference_as_percent_of_the_mean_size": 53.5, "mean_absolute_difference_in_changes_between_members_as_percent_of_their_mean_size": 34.5}, "LDA against r²SCAN+rVV10": {"on_each_member's_sign": {"agree": 3, "disagree": 0}, "on_each_pair's_order": {"agree": 3, "disagree": 0}, "mean_difference": -375.0, "mean_absolute_difference_as_percent_of_the_mean_size": 60.9, "mean_absolute_difference_in_changes_between_members_as_percent_of_their_mean_size": 45.9}, "HSE06 against r²SCAN+rVV10": {"on_each_member's_sign": {"agree": 3, "disagree": 0}, "on_each_pair's_order": {"agree": 3, "disagree": 0}, "mean_difference": 0.0167, "mean_absolute_difference_as_percent_of_the_mean_size": 2.9, "mean_absolute_difference_in_changes_between_members_as_percent_of_their_mean_size": 4.5}}}, {"quantity": "the polar shift along x, in Å", "methods_and_checks": ["Plane-wave PAW DFT in VASP, for free-standing layers with static nuclei, each in its method's own structure. Any values in HSE06 or the RPA are instead single points on the r²SCAN+rVV10 structures. Each layer's type of structure is assumed, and it may never have been made in that form. The layer has two puckered planes, in a rectangular cell of 4 atoms. Its polar shift is the metals' along x (armchair), against the chalcogens that they face across the layer. The barrier is the top of the path over the polar form, with that form's lattice held. A free lattice could instead turn its polar axis by way of the form with the shift along the diagonal, which lies far lower. Polarisations, energies and gaps weren't checked against measurements. r²SCAN+rVV10's polar displacements are 21% off those measured in bulk crystals."], "members": [{"member": "SnGeSSe (Ge and S above, Sn and Se below)", "r²SCAN+rVV10": 0.604, "r²SCAN": 0.674, "PBEsol": 0.378, "LDA": 0.358}, {"member": "SnSiSSe (Si and S above, Sn and Se below)", "note": "In r²SCAN+rVV10, r²SCAN, PBEsol and LDA another form lies lower. Its own record lists a doubt.", "r²SCAN+rVV10": 0.745, "r²SCAN": 0.802, "PBEsol": 0.587, "LDA": 0.536}, {"member": "Sn₂SSe (Sn and S above, Sn and Se below)", "note": "In PBEsol and LDA its energies are single points with 20×20 k-points, which is finer than in most cases.", "r²SCAN+rVV10": 0.42, "r²SCAN": 0.499, "PBEsol": 0.195, "LDA": 0.181}], "agreement": {"margin": 0.01, "all methods": {"on_each_member's_sign": {"agree": 3, "disagree": 0}, "on_each_pair's_order": {"agree": 3, "disagree": 0}}, "r²SCAN against r²SCAN+rVV10": {"on_each_member's_sign": {"agree": 3, "disagree": 0}, "on_each_pair's_order": {"agree": 3, "disagree": 0}, "mean_difference": 0.0687, "mean_absolute_difference_as_percent_of_the_mean_size": 11.6, "mean_absolute_difference_in_changes_between_members_as_percent_of_their_mean_size": 6.8}, "PBEsol against r²SCAN+rVV10": {"on_each_member's_sign": {"agree": 3, "disagree": 0}, "on_each_pair's_order": {"agree": 3, "disagree": 0}, "mean_difference": -0.203, "mean_absolute_difference_as_percent_of_the_mean_size": 34.4, "mean_absolute_difference_in_changes_between_members_as_percent_of_their_mean_size": 20.9}, "LDA against r²SCAN+rVV10": {"on_each_member's_sign": {"agree": 3, "disagree": 0}, "on_each_pair's_order": {"agree": 3, "disagree": 0}, "mean_difference": -0.231, "mean_absolute_difference_as_percent_of_the_mean_size": 39.2, "mean_absolute_difference_in_changes_between_members_as_percent_of_their_mean_size": 11.4}}}, {"quantity": "the gap, in eV", "methods_and_checks": ["Plane-wave PAW DFT in VASP, for free-standing layers with static nuclei, each in its method's own structure. Any values in HSE06 or the RPA are instead single points on the r²SCAN+rVV10 structures. Each layer's type of structure is assumed, and it may never have been made in that form. The layer has two puckered planes, in a rectangular cell of 4 atoms. Its polar shift is the metals' along x (armchair), against the chalcogens that they face across the layer. The barrier is the top of the path over the polar form, with that form's lattice held. A free lattice could instead turn its polar axis by way of the form with the shift along the diagonal, which lies far lower. Polarisations, energies and gaps weren't checked against measurements. r²SCAN+rVV10's polar displacements are 21% off those measured in bulk crystals."], "members": [{"member": "SnGeSSe (Ge and S above, Sn and Se below)", "r²SCAN+rVV10": 1.364, "r²SCAN": 1.426, "PBEsol": 0.854, "PBEsol with spin–orbit coupling": 0.811, "LDA": 0.848, "HSE06": 1.663}, {"member": "SnSiSSe (Si and S above, Sn and Se below)", "note": "In r²SCAN+rVV10, r²SCAN, PBEsol and LDA another form lies lower. Its own record lists a doubt.", "r²SCAN+rVV10": 0.926, "r²SCAN": 0.988, "PBEsol": 0.584, "PBEsol with spin–orbit coupling": 0.572, "LDA": 0.546, "HSE06": 1.254}, {"member": "Sn₂SSe (Sn and S above, Sn and Se below)", "note": "In PBEsol and LDA its energies are single points with 20×20 k-points, which is finer than in most cases.", "r²SCAN+rVV10": 1.558, "r²SCAN": 1.637, "PBEsol": 0.905, "PBEsol with spin–orbit coupling": 0.814, "LDA": 0.868, "HSE06": 1.814}], "agreement": {"margin": 0.02, "all methods": {"on_each_member's_sign": {"agree": 3, "disagree": 0}, "on_each_pair's_order": {"agree": 2, "disagree": 0, "too_close_to_tell": 1}}, "r²SCAN against r²SCAN+rVV10": {"on_each_member's_sign": {"agree": 3, "disagree": 0}, "on_each_pair's_order": {"agree": 3, "disagree": 0}, "mean_difference": 0.0677, "mean_absolute_difference_as_percent_of_the_mean_size": 5.3, "mean_absolute_difference_in_changes_between_members_as_percent_of_their_mean_size": 2.7}, "PBEsol against r²SCAN+rVV10": {"on_each_member's_sign": {"agree": 3, "disagree": 0}, "on_each_pair's_order": {"agree": 3, "disagree": 0}, "mean_difference": -0.502, "mean_absolute_difference_as_percent_of_the_mean_size": 39.1, "mean_absolute_difference_in_changes_between_members_as_percent_of_their_mean_size": 49.2}, "PBEsol with spin–orbit coupling against r²SCAN+rVV10": {"on_each_member's_sign": {"agree": 3, "disagree": 0}, "on_each_pair's_order": {"agree": 2, "disagree": 0, "too_close_to_tell": 1}, "mean_difference": -0.55, "mean_absolute_difference_as_percent_of_the_mean_size": 42.9, "mean_absolute_difference_in_changes_between_members_as_percent_of_their_mean_size": 61.7}, "LDA against r²SCAN+rVV10": {"on_each_member's_sign": {"agree": 3, "disagree": 0}, "on_each_pair's_order": {"agree": 2, "disagree": 0, "too_close_to_tell": 1}, "mean_difference": -0.529, "mean_absolute_difference_as_percent_of_the_mean_size": 41.2, "mean_absolute_difference_in_changes_between_members_as_percent_of_their_mean_size": 49.1}, "HSE06 against r²SCAN+rVV10": {"on_each_member's_sign": {"agree": 3, "disagree": 0}, "on_each_pair's_order": {"agree": 3, "disagree": 0}, "mean_difference": 0.294, "mean_absolute_difference_as_percent_of_the_mean_size": 22.9, "mean_absolute_difference_in_changes_between_members_as_percent_of_their_mean_size": 11.4}}}]}